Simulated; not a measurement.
{"formula": "Ca3Ni8Au", "space_group": "R3m", "property": "Mössbauer parameters", "of": {"nucleus": "197Au"}, "method": {"name": "r²SCAN", "program": "dft", "known_error": "Those of linear gold(I) were 11 to 38% too small, and those of square-planar gold(III) up to 1.9 mm/s off, most of all where the measured one is near zero. These runs use the DFT code's usual PAW data, as the ground state did."}, "notes": ["The hyperfine field rests on the calculated magnetic order, leaves out its orbital and dipolar parts, which can be as large, and isn't given as a value. It has hardly been tested at this nucleus, and may be several times off.", "Spin–orbit coupling is left out, which can move the gradients at and beside Au. In our tests it moved some heavy elements' by next to nothing, and Bi's in Bi₂Se₃ by over half.", "The gradients are those of the magnetic state, whose order, uneven filling of the orbitals or slight distortion can give a site a gradient or an asymmetry that the structure's symmetry forbids.", "The line was fitted to shifts from −1.47 to +2.45 mm/s, so one outside that range may be further off."], "caution": "The crystal's structure or ground state is in some doubt; see the notes after the results.", "values": {"sites": {"Au": {"isomer_shift_mm_per_s": null, "quadrupole_splitting_mm_per_s": -0.04, "Vzz_1e21_V_per_m2": -0.39, "asymmetry": 0, "Vzz_axis": "along c (towards a neighbouring Ca)", "contact_hyperfine_field_T": null}}}, "structure": {"cell": {"a": 4.955, "c": 24.382}, "sites": [["Ca", "3a", 0, 0, 0], ["Ca", "3a", 0, 0, 0.1282], ["Ca", "3a", 0, 0, 0.5089], ["Ni", "3a", 0, 0, 0.316], ["Ni", "3a", 0, 0, 0.8163], ["Ni", "9b", 0.1686, 0.8314, 0.3977], ["Ni", "9b", 0.166, 0.834, 0.9011], ["Au", "3a", 0, 0, 0.6306]], "relaxed_in": "r²SCAN", "starting_structure": "a guess, made by putting other elements into a known structure and scaling its cell"}, "ground_state": {"method": "r²SCAN", "program": "dft", "energy_above_hull_meV_per_atom": 102, "magnetic_order": "ferromagnetic", "kind_of_order_is_decided_in_this_method": false}, "notes_on_the_results": {"notes": ["The parameters are for atoms at rest. Velocities are for the γ ray of 77.3 keV. The splitting has the sign of eQVzz, for the ground level's tabulated quadrupole moment Q of +547 mb (Stone, IAEA, INDC(NDS)-0833, 2021).", "At Au the isomer shift comes out as +2.65 mm/s.", "At Au the calculation gives a contact hyperfine field of +96.9 T, counted as positive along the crystal's net spin moment.", "By Löwdin's projections in the DFT code, Au's d orbitals hold 9.69 electrons, and dxy + dx²−y² − (dxz + dyz)/2 − dz² is 0.00, with z along the axis of Vzz. These counts move charge from anions to cations, so they compare only between sites with like neighbours, and to about 0.03 electron. A positive imbalance makes Vzz more positive, but uneven p orbitals, which aren't counted, often outweigh it.", "The isomer shift is against a source in Pt, from the density at the nucleus by a straight line that is fitted to the measured shifts of 12 sites. It misses those by nearly a fifth of their range, so the shift isn't given as a value.", "The remaining notes are on the crystal's structure and ground state.", "The magnetic order is undecided, since the lowest states are too close to rank with confidence. DFT often gives a metal weak moments that the real one lacks, so this one's may not be real."]}, "run_times": {"this_property": ["r²SCAN single point with electric field gradients (12 atoms, 1,323 k-points, spin-polarised): 4.0 min on 16 vCPUs (Intel Xeon).", "r²SCAN single point with electric field gradients on a coarser k-mesh as a check (12 atoms, 500 k-points, spin-polarised): 4.3 min on 4 vCPUs (Intel Xeon).", "r²SCAN single point (12 atoms, 512 k-points, spin-polarised): 61 s on 16 vCPUs (AMD EPYC).", "Together these used 97 vCPU-minutes."]}}